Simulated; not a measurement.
{"title": "The residual resistivity of Rh (fcc) with Sb on sites of Rh, 12.0 for each 100 of all its sites", "composition, at.%": {"Rh": 88.0, "Sb": 12.0}, "the perfect crystal": "Rh (fcc), Fm-3m (225)", "series": ["The residual resistivity of Rh (fcc) with Sb on sites of Rh", "The residual resistivity of Rh (fcc) with defects, about 12 for each 100 of all the crystal's sites", "The residual resistivity of metals with Sb on sites of the host, about 12 for each 100 of all the crystal's sites"], "method": "The Kubo–Greenwood formula, summed by our own script on the levels and velocities of plane-wave PAW DFT in VASP 6.6.1, in r²SCAN, PBEsol and LDA, all on structures that PBEsol relaxed at 400 eV on 2×2×2 k-points. Each method has one self-consistent run on each cell, on 8 other inequivalent k-points, at 400 eV, with a Gaussian smearing of 0.1 eV and the PBE PAW datasets Rh and Sb. The runs have no spin, and no moments were tried. A periodic cell conducts perfectly by itself, so each one's conductivity, as a mean over directions, was summed with an added scattering rate η of 0.1 to 0.5 eV (a Lorentzian's half width), and fitted to 1/(ρ + aη) + cη. The result is the cells' mean ρ, and the extrapolation is our own. The atoms are at rest, so it leaves out phonons, as well as grain boundaries, surfaces, spin–orbit coupling and localisation beyond the cell.", "structures found by": "Three supercells of different shapes each had 208 Rh sites. In each, 25 random Rh atoms were replaced by Sb. Each cell was shaken and relaxed on the learned potential PET-MAD, and PBEsol then relaxed its atoms and its cell. The disorder is frozen in, and wasn't annealed. We didn't calculate whether the crystal would hold so much, or would hold it in this form, so a real film may instead have other defects, clusters or a second phase.", "our tests": "We compared about 680 of our results with about 3 defects for each 100 sites, in PBEsol, with the dilute limit by another method and program, which they needn't match exactly. In hosts with ample carriers, about 530 defects with no spin gave a median of 0.99 times that limit, with four fifths between 0.78 and 1.22 times, and all between 0.3 and 2.5. Another 70 weak scatterers, whose limit is under 5 µΩ·cm, gave 0.8 to 2.3 times, and 34 that were run with spin 0.2 to 1.9. In semimetals and other hosts with few carriers, 46 gave 0.1 to 3.3 times. That leaves out the cases that we call unresolved and ten whose guests lay in another place, and no larger amount was compared. The functionals share these errors, so their spread is no bound on them.", "lab check": "This method narrowly passed its lab check on crystals. r²SCAN (or PBEsol, for three with moments) was off by a factor of 1.32 on average, where our limit for passing is 1.35, against the measured residual resistivities of 21 crystals with 2 to 26% of vacancies or solutes. It gave 0.6 to 1.3 times the measured value, but 3.5 times for one nitride whose perfect crystal is unstable. It put in the right order all ten pairs that differ only in amount, and whose measured values differ by over 20%. None had interstitials or exchanged atoms, and none was of NiAl, TiN, Ru, Mo, Rh or Ir.", "results": {"r²SCAN": {"the residual resistivity, in µΩ·cm": 48.0, "the same from each cell alone, µΩ·cm": [47.4, 47.5, 49.1], "the same from η of 0.2 to 0.6 eV, µΩ·cm": 48.0, "the same for the perfect crystal, which should give zero, µΩ·cm": 0.3, "states at the Fermi level, per eV and atom": 1.2, "the perfect crystal's states there": 1.1}, "PBEsol": {"the residual resistivity, in µΩ·cm": 47.0, "the same from each cell alone, µΩ·cm": [46.3, 46.6, 48.0], "the same from η of 0.2 to 0.6 eV, µΩ·cm": 47.0, "the same for the perfect crystal, which should give zero, µΩ·cm": 0.3, "states at the Fermi level, per eV and atom": 1.2, "the perfect crystal's states there": 1.2}, "LDA": {"the residual resistivity, in µΩ·cm": 46.7, "the same from each cell alone, µΩ·cm": [46.0, 46.3, 47.7], "the same from η of 0.2 to 0.6 eV, µΩ·cm": 46.7, "the same for the perfect crystal, which should give zero, µΩ·cm": 0.3, "states at the Fermi level, per eV and atom": 1.2, "the perfect crystal's states there": 1.2}}, "the methods' range, as % of their mean": 3, "the resistivity over the number of defects for each 100 of all the sites, µΩ·cm": {"r²SCAN": 4.0, "PBEsol": 3.9, "LDA": 3.9}, "the relaxed cells, in PBEsol": {"density, g/cm³": 12.3, "the perfect crystal's density, g/cm³": 12.7, "swelling over the perfect crystal with as many sites, % by volume (unsure by 0.5 points or more)": 5.6, "the largest principal strain of any cell against the perfect crystal, at equal volumes, % (unsure by up to 2 points)": 0.4, "rms move of the atoms from their sites, Å": 0.1, "shortest and typical distance from an atom of the first element to the nearest of the second, Å": {"Sb–Sb": [2.85, 3.08], "Sb–Rh": [2.55, 2.62], "Rh–Rh": [2.58, 2.64]}}, "the first cell": {"vectors, Å": [[3.846, -9.633, 9.603], [3.819, -7.71, -11.516], [13.433, 5.787, 0.019]], "atoms, Å": [["Rh", 17.16, -3.87, -9.64], ["Rh", 17.21, -5.81, -7.66], ["Rh", 17.2, -7.72, -5.72], ["Rh", 15.29, -11.49, -3.83], ["Rh", 17.22, -9.57, -3.79], ["Rh", 19.18, -7.71, -3.77], ["Rh", 17.14, -11.57, -1.92], ["Rh", 11.49, -5.88, -9.56], ["Rh", 13.31, -3.82, -9.47], ["Rh", 15.28, -1.96, -9.57], ["Rh", 9.58, -9.66, -7.64], ["Rh", 11.51, -7.74, -7.64], ["Rh", 13.45, -5.82, -7.62], ["Rh", 15.32, -3.87, -7.64], ["Rh", 9.61, -11.57, -5.74], ["Rh", 11.51, -9.62, -5.77], ["Rh", 13.41, -7.71, -5.73], ["Rh", 15.32, -5.82, -5.74], ["Rh", 17.18, -3.87, -5.79], ["Rh", 9.63, -13.46, -3.8], ["Rh", 11.51, -11.52, -3.86], ["Rh", 13.4, -9.62, -3.84], ["Rh", 15.31, -7.71, -3.87], ["Rh", 17.22, -5.79, -3.82], ["Rh", 9.57, -15.37, -1.92], ["Rh", 11.5, -13.5, -1.88], ["Rh", 13.35, -11.49, -1.93], ["Rh", 15.31, -9.53, -1.95], ["Rh", 17.23, -7.65, -1.89], ["Rh", 17.31, -9.55, 0.03], ["Rh", 19.21, -7.63, 0.04], ["Rh", 5.72, -7.66, -9.66], ["Rh", 9.68, -3.78, -9.62], ["Rh", 7.67, -7.8, -7.62], ["Rh", 9.61, -5.85, -7.62], ["Rh", 13.47, -1.88, -7.62], ["Rh", 15.33, 0.01, -7.7], ["Rh", 7.76, -9.7, -5.74], ["Rh", 9.61, -7.75, -5.76], ["Rh", 11.52, -5.88, -5.67], ["Rh", 13.49, -3.87, -5.72], ["Rh", 15.34, -1.9, -5.74], ["Rh", 7.74, -11.58, -3.82], ["Rh", 9.65, -9.61, -3.86], ["Rh", 11.52, -7.73, -3.8], ["Rh", 13.4, -5.79, -3.84], ["Rh", 15.33, -3.84, -3.83], ["Rh", 7.67, -13.4, -1.93], ["Rh", 9.67, -11.51, -1.95], ["Rh", 11.48, -9.6, -1.91], ["Rh", 13.41, -7.74, -1.91], ["Rh", 17.27, -3.85, -1.93], ["Rh", 7.66, -15.45, 0.02], ["Rh", 11.56, -11.51, 0.0], ["Rh", 13.37, -9.55, 0.03], ["Rh", 15.32, -7.71, 0.03], ["Rh", 17.27, -5.76, 0.05], ["Rh", 13.38, -11.57, 1.93], ["Rh", 15.39, -9.56, 1.99], ["Rh", 17.27, -7.67, 1.89], ["Rh", 3.76, -7.71, -7.71], ["Rh", 5.76, -5.76, -7.71], ["Rh", 7.69, -3.86, -7.67], ["Rh", 7.68, -5.76, -5.8], ["Rh", 9.56, -3.86, -5.7], ["Rh", 11.55, -1.94, -5.71], ["Rh", 13.44, -0.02, -5.76], ["Rh", 5.71, -9.66, -3.85], ["Rh", 7.72, -7.7, -3.9], ["Rh", 9.58, -5.85, -3.9], ["Rh", 11.55, -3.85, -3.88], ["Rh", 13.42, -1.94, -3.83], ["Rh", 15.33, -0.04, -3.79], ["Rh", 5.71, -11.57, -1.91], ["Rh", 9.64, -7.69, -1.89], ["Rh", 11.59, -5.83, -1.91], ["Rh", 13.38, -3.84, -1.91], ["Rh", 15.27, -1.97, -1.91], ["Rh", 7.61, -11.5, 0.02], ["Rh", 9.6, -9.63, 0.03], ["Rh", 11.5, -7.68, 0.04], ["Rh", 13.4, -5.79, 0.05], ["Rh", 15.3, -3.83, 0.07], ["Rh", 7.64, -13.48, 1.94], ["Rh", 9.59, -11.52, 1.93], ["Rh", 11.49, -9.62, 1.9], ["Rh", 13.44, -7.66, 1.9], ["Rh", 15.37, -5.77, 1.91], ["Rh", 17.25, -3.85, 1.97], ["Rh", 15.42, -7.64, 3.86], ["Rh", 17.26, -5.77, 3.83], ["Rh", 3.84, -5.81, -5.76], ["Rh", 5.72, -3.83, -5.84], ["Rh", 7.62, -1.97, -5.76], ["Rh", 3.77, -7.74, -3.82], ["Rh", 7.56, -3.84, -3.82], ["Rh", 9.55, -1.98, -3.76], ["Rh", 11.63, 0.0, -3.85], ["Rh", 13.45, 1.94, -3.8], ["Rh", 5.74, -7.72, -1.91], ["Rh", 7.68, -5.86, -1.87], ["Rh", 11.44, -1.89, -1.83], ["Rh", 13.45, -0.01, -1.89], ["Rh", 5.7, -9.63, 0.05], ["Rh", 7.67, -7.68, 0.05], ["Rh", 9.62, -5.83, 0.08], ["Rh", 11.58, -3.89, 0.06], ["Rh", 13.42, -1.93, 0.02], ["Rh", 15.29, -0.04, 0.01], ["Rh", 5.75, -11.5, 1.91], ["Rh", 7.68, -9.62, 1.9], ["Rh", 9.58, -7.71, 1.94], ["Rh", 11.49, -5.76, 1.96], ["Rh", 13.43, -3.86, 1.95], ["Rh", 15.32, -1.9, 1.98], ["Rh", 7.64, -11.53, 3.8], ["Rh", 9.56, -9.62, 3.76], ["Rh", 11.48, -7.64, 3.76], ["Rh", 13.47, -5.75, 3.79], ["Rh", 15.36, -3.82, 3.78], ["Rh", 13.49, -7.66, 5.66], ["Rh", 15.42, -5.81, 5.75], ["Rh", 3.83, -3.85, -3.84], ["Rh", 5.67, -1.88, -3.94], ["Rh", 7.66, 0.0, -4.01], ["Rh", 3.74, -5.8, -1.93], ["Rh", 11.63, 1.98, -1.93], ["Rh", 13.51, 3.85, -1.87], ["Rh", 5.79, -5.83, 0.08], ["Rh", 7.79, -3.78, -0.05], ["Rh", 11.61, 0.03, 0.08], ["Rh", 13.47, 1.91, 0.03], ["Rh", 5.76, -7.72, 1.96], ["Rh", 7.67, -5.77, 1.94], ["Rh", 9.6, -3.9, 2.01], ["Rh", 11.62, -1.92, 2.03], ["Rh", 13.45, 0.01, 1.96], ["Rh", 5.76, -9.64, 3.8], ["Rh", 7.63, -7.7, 3.81], ["Rh", 9.58, -5.79, 3.86], ["Rh", 11.53, -3.84, 3.86], ["Rh", 13.46, -1.88, 3.89], ["Rh", 15.36, 0.0, 3.85], ["Rh", 5.76, -11.57, 5.79], ["Rh", 7.57, -9.69, 5.75], ["Rh", 15.43, -1.77, 5.79], ["Rh", 11.47, -7.77, 7.59], ["Rh", 13.45, -5.77, 7.61], ["Rh", 15.42, -3.82, 7.73], ["Rh", 1.91, -3.88, -1.91], ["Rh", 3.78, -1.94, -1.92], ["Rh", 5.62, 0.0, -1.88], ["Rh", 3.73, -3.89, 0.09], ["Rh", 5.76, -1.92, 0.05], ["Rh", 7.76, -0.08, -0.02], ["Rh", 9.63, 1.9, 0.11], ["Rh", 3.84, -5.76, 1.96], ["Rh", 5.78, -3.87, 1.92], ["Rh", 7.66, -1.97, 2.01], ["Rh", 9.62, 0.04, 2.02], ["Rh", 11.52, 1.89, 1.99], ["Rh", 3.87, -7.65, 3.82], ["Rh", 5.79, -5.78, 3.82], ["Rh", 7.67, -3.87, 3.84], ["Rh", 9.59, -1.93, 3.86], ["Rh", 11.52, -0.04, 3.88], ["Rh", 5.82, -7.68, 5.76], ["Rh", 7.64, -5.72, 5.75], ["Rh", 9.55, -3.81, 5.76], ["Rh", 11.46, -1.91, 5.76], ["Rh", 5.78, -9.62, 7.73], ["Rh", 7.61, -7.68, 7.75], ["Rh", 9.51, -5.74, 7.66], ["Rh", 1.92, -1.95, 0.01], ["Rh", 3.83, -0.06, -0.01], ["Rh", 5.74, 1.87, -0.03], ["Rh", 1.89, -3.97, 1.9], ["Rh", 3.91, -1.95, 1.89], ["Rh", 5.83, -0.07, 1.95], ["Rh", 3.88, -3.86, 3.84], ["Rh", 3.96, -5.79, 5.76], ["Rh", 3.91, -7.65, 7.69], ["Rh", 0.09, 0.0, 0.0], ["Sb", 15.31, -13.63, -2.03], ["Sb", 19.18, -9.64, -1.87], ["Sb", 15.35, -11.31, 0.03], ["Sb", 7.81, -5.9, -9.56], ["Sb", 5.71, -9.7, -8.01], ["Sb", 11.48, -3.98, -7.52], ["Sb", 5.77, -11.67, -5.65], ["Sb", 15.31, -5.74, -1.88], ["Sb", 9.49, -13.35, 0.01], ["Sb", 5.73, -7.82, -5.82], ["Sb", 7.67, -9.61, -1.93], ["Sb", 13.46, -9.65, 3.81], ["Sb", 5.74, -5.78, -3.83], ["Sb", 9.69, -4.06, -2.0], ["Sb", 17.3, -3.81, 5.78], ["Sb", 15.34, 1.92, -5.74], ["Sb", 5.59, -3.89, -1.67], ["Sb", 7.51, -1.74, -2.06], ["Sb", 9.75, 0.25, -1.98], ["Sb", 3.82, -7.7, 0.01], ["Sb", 9.72, -1.93, 0.31], ["Sb", 9.42, -7.85, 5.76], ["Sb", 11.5, -5.77, 5.76], ["Sb", 13.6, -3.68, 5.82], ["Sb", 11.46, 3.87, 0.0]]}, "run_times": ["relaxations with the learned potential PET-MAD, and not DFT, 4 runs (208 atoms): 39 to 52 s each on 4 vCPUs (AMD EPYC).", "PBEsol relaxation, in VASP, 4 runs (208 atoms): 1,520 to 4,764 s each on 32 vCPUs (AMD EPYC, Intel Xeon).", "r²SCAN single point with optical matrix elements, in VASP, 6 runs (208 atoms): 2,583 to 6,380 s each on 32 vCPUs (AMD EPYC, Intel Xeon).", "PBEsol single point with optical matrix elements, in VASP, 6 runs (208 atoms): 1,540 to 3,986 s each on 32 vCPUs (AMD EPYC, Intel Xeon).", "LDA single point with optical matrix elements, in VASP, 6 runs (208 atoms): 1,987 to 3,843 s each on 32 vCPUs (AMD EPYC)."]}